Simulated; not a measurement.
{"formula": "KLuP2O7", "space_group": "P2_1/c", "property": "band gap under pressure", "method": {"name": "r²SCAN, from cells of slightly less and more volume with the shape and atoms relaxed, at 0 K", "program": "dft", "known_error": "In our tests of r²SCAN on nine mostly stiff crystals without moments, the gap's dE/d ln V was on average 1.0 eV from the measured one and its dE/dP 7 meV per GPa, though a soft crystal's error per GPa can be many times that."}, "notes": ["The remaining notes are on the crystal's structure and ground state.", "The gap in r²SCAN is typically 20 to 30% too narrow, by our tests."], "caution": "Some of these results are doubtful; see the notes after them.", "structure": {"cell": {"a": 7.559, "b": 10.808, "c": 8.566, "beta": 107.11}, "sites": [["K", "4e", 0.1727, 0.179, 0.0682], ["Lu", "4e", 0.2329, 0.5961, 0.2538], ["P", "4e", 0.1298, 0.6022, 0.815], ["P", "4e", 0.4441, 0.6428, 0.6934], ["O", "4e", 0.0116, -0.0004, 0.2122], ["O", "4e", 0.0708, 0.7294, 0.7404], ["O", "4e", 0.1337, 0.5965, 0.9913], ["O", "4e", 0.3384, 0.5764, 0.8104], ["O", "4e", 0.3306, 0.6141, 0.52], ["O", "4e", 0.3653, 0.0841, 0.7601], ["O", "4e", 0.4584, 0.7205, 0.2371]], "relaxed_in": "r²SCAN", "starting_structure": "a calculated one from the Materials Project"}, "values": {"gap_slope_with_pressure_meV_per_GPa": 85.5, "gap_slope_with_log_volume_eV": -3.03, "least_direct_gap_slope_with_log_volume_eV": null, "hydrostatic_bulk_modulus_GPa": 35.4}, "ground_state": {"method": "r²SCAN", "program": "dft", "energy_above_hull_meV_per_atom": 0, "band_gap_eV": 5.81, "magnetic_order": "none"}, "notes_on_the_results": {"notes": ["With 2% less and more volume (steps of 0.02 in ln V), and the shape and atoms relaxed, the pressure changes by +0.74 and −0.68 GPa, which is a bulk modulus of 35.4 GPa. Each 1% of volume changes a by 0.59%, b by 0.22% and c by 0.28%, and the angles too.", "The r²SCAN gap changes by +60 meV when squeezed and by −61 meV when stretched, so dE/d ln V is −3.03 eV and dE/dP is 85.5 meV per GPa.", "The least direct gap changes by +80 meV when squeezed and by −98 meV when stretched. Those make no single slope. The squeezed side alone gives a dE/d ln V of −4.02 eV and the stretched side −4.90, and neither counts as a result."]}, "run_times": {"this_property": ["r²SCAN relaxation in a fixed cell, 9 runs (44 atoms, 60 k-points): from 70 s (4 steps) to 3.2 min (8 steps) on 16 vCPUs (Intel Xeon), summing to 18 min.", "r²SCAN single point with band energies, 3 runs (44 atoms, 20 k-points, bands at 57 k-points): 44 to 66 s each on 16 vCPUs (Intel Xeon), summing to 2.8 min.", "Together these used 5.6 vCPU-hours."]}}